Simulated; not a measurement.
{"formula": "NiRu2Ir3", "space_group": "C2/m", "property": "Bader charges", "method": {"name": "r²SCAN, with Bader's analysis of the density", "program": "our DFT code", "known_error": "In our tests on over 100 crystals, our DFT code's and VASP's mean charges of an element differed by 0.01 e in the median, and by about 0.3 e at most, in perchlorates, where our DFT code's match a calculation with all the electrons."}, "notes": ["A Bader charge is not an oxidation state: in a salt it's usually smaller, and in an alloy it also counts how the atoms share the space.", "Our own script averages the atoms' charges, and gives any maximum of the density on a bond between two like atoms of a non-metal or metalloid to those atoms.", "Electrons between the atoms, as in an electride, count as an atom's unless the density has a maximum there.", "The values leave out spin–orbit coupling."], "structure": {"cell": {"a": 4.631, "b": 7.994, "c": 4.625, "beta": 109.58}, "sites": [["Ni", "2a", 0, 0, 0], ["Ru", "4g", 0, 0.3308, 0], ["Ir", "2d", 0, 0.5, 0.5], ["Ir", "4h", 0, 0.1658, 0.5]], "relaxed_in": "r²SCAN", "starting_structure": "a calculated one from the Alexandria database"}, "values": {"mean_charges_e": {"Ni": 0.2, "Ru": 0.22, "Ir": -0.21}, "mean_basin_volumes_Å3": {"Ni": 10.1, "Ru": 13.2, "Ir": 14.7}}, "ground_state": {"method": "r²SCAN", "program": "our DFT code", "energy_above_hull_meV_per_atom": 52, "magnetic_order": "none"}, "run_times": {"this_property": ["Our DFT code, r²SCAN single point with Bader charges (6 atoms, 1,152 k-points): 85 s on 4 vCPUs (Intel Xeon)."]}}